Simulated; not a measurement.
{"formula": "Lu2Sn2O7", "space_group": "Fd-3m", "property": "point defect", "of": {"defect": "Sb on Sn's site"}, "method": {"name": "HSE06 supercell at one k-point, with the atoms held where r²SCAN left them after a search in PBEsol, and corrected for its size", "program": "VASP 6.6.1, with our DFT code for the band gap and the permittivities, and pydefect 0.10.1 for the correction", "known_error": "Twenty donors' levels were 0.13 eV from measured ones on average, but the eight deeper than 0.1 eV were 0.3 off and the worst 1.2."}, "notes": ["Charges from +1 to −1 were calculated, in a supercell of 88 atoms whose images lie 10.3 Å apart. There, at one mean-value k-point, away from Γ, VASP relaxed ten defect structures with PBEsol, and then, with r²SCAN, the best at each charge that the defect held. A relaxation stops, often at its first step in the second functional, once it is predicted to gain under 4 meV more in the first or 8 meV in the second, and that gain is counted. One that runs out of steps may have up to 50 meV left. The size correction (after Kumagai and Oba) uses a static permittivity of 21.", "Only the nearest neighbours are listed, so longer bonds may be left out.", "The remaining notes are on the crystal's structure and ground state.", "The gap in r²SCAN is typically 20 to 30% too narrow, by our tests."], "caution": "Some of these results are doubtful; see the notes after them.", "structure": {"origin_choice": 2, "cell": {"a": 10.3}, "sites": [["Lu", "16c", 0, 0, 0], ["Sn", "16d", 0.5, 0.5, 0.5], ["O", "8a", 0.125, 0.125, 0.125], ["O", "48f", 0.4098, 0.125, 0.125]], "relaxed_in": "r²SCAN", "starting_structure": "a calculated one from the Materials Project"}, "values": {"host_band_gap_eV": 4.42, "stable_charges": null, "transition_levels": [{"charges": "+1/-1", "above_valence_band_eV": null, "below_conduction_band_eV": null}]}, "ground_state": {"method": "r²SCAN", "program": "our DFT code", "energy_above_hull_meV_per_atom": 0, "magnetic_order": "none"}, "notes_on_the_results": {"notes": ["VASP then ran HSE06 on three of the defect's structures and on the perfect cell, with the atoms held. Those are the states that were stable in r²SCAN or might become so, and the hybrid hasn't tested any other charge. The valence-band top is the perfect cell's highest level, moved by r²SCAN's step from its k-point to the true top, and the gap of 4.4 eV is HSE06's by our DFT code. These values leave out spin–orbit coupling, which narrows the ground state's gap by 0.02 eV.", "As the Fermi level rises through the gap, the defect's charge seems to go from +1 to −1. (+1/−1) isn't settled: at a charge of 0, the study in r²SCAN, with self-interaction taken out, traps its electron, and the hybrid binds it less than that study does, and by under 0.6 eV if at all, on a structure from that study. Whatever that state's energy, the charges +1 and −1 cross 3.86 eV above the valence-band top and 0.56 eV below the conduction-band bottom, so the donor level is at least that deep. The charge of −1 may not be stable at all, since the state at a charge of 0 may lie lower.", "Counting from the valence-band top, the study from r²SCAN's energies, in the same gap, has (+1/0) at 3.82 eV; (0/−1) at 3.83 eV. That study's energy at a charge of 0 isn't plain r²SCAN's, whose self-interaction tends to spread a carrier. The trapped electron's energy is taken from its orbital, as calculated in the same structure without that carrier. Not all of that study's levels are settled.", "At a charge of +1, it has 6 O at 1.97 Å, where Sn had 6 O at 2.04 Å. At a charge of −1, it has 6 O at 2.07 to 2.31 Å, where Sn had 6 O at 2.04 Å, and lies 0.3 Å off the site.", "With self-interaction taken out, the study in r²SCAN traps an electron 0.60 eV from the conduction-band bottom, at a charge of 0. Methods can differ by half an eV or more on such a carrier, even on one structure.", "These further numbers aren't settled. A state at a charge of 0 isn't counted, since a carrier is bound less than in r²SCAN with its self-interaction taken out. If it is counted, then by HSE06's own states, at +1, 0 and −1, (+1/0) lies 0.05 eV inside the conduction band.", "HSE06 often makes so wide a gap too narrow, by a few tenths of an eV or, in the widest, by over 2 eV, so levels may lie further from one edge or both than is given, and one just inside the true gap may be missed."]}, "run_times": {"this_property": ["Our DFT code, r²SCAN single point (22 atoms, 4×4×4 k-mesh): 11 s on 4 vCPUs (AMD EPYC).", "Our DFT code, HSE06 single point (22 atoms, 3×3×3 k-mesh): 21 s on 16 vCPUs (AMD EPYC).", "Our DFT code, r²SCAN single point with band energies (22 atoms, 4×4×4 k-mesh, bands at 4 k-points): 11 s on 4 vCPUs (AMD EPYC).", "Our DFT code, r²SCAN DFPT Γ-point phonons, permittivity and Born charges with their ground state (22 atoms, 4×4×4 k-mesh, further k-points of its own for the field's response): 65 s on 16 vCPUs (AMD EPYC).", "pydefect, finite-size charge corrections, 15 runs: 2 to 3 s each on 4 vCPUs, summing to 37 s.", "Its runs, timed or not, include those on the perfect crystal, and the semilocal search for the defect's structures."]}}